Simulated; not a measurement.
{"series": "HCl* → Cl* + H* on Rh(111)", "what_changes": "the layer that covers the face", "about": "These values are gathered from the members' own records, and the series may have further members that aren't given here. A pair of members is compared in the methods that have both. The methods disagree on it if two put it in opposite orders, each by more than any stated margin, and it's otherwise too close to tell if one is within that margin. Signs are counted likewise. A percentage is null where the mean size is within the margin. Agreement between methods doesn't show that they're right.", "quantities": [{"quantity": "the top above the free molecule, in eV", "methods_and_checks": ["Plane-wave PAW DFT. rev-vdW-DF2 made the structures and vibrations, from starts that learned potentials proposed, and r²SCAN+rVV10, optB88-vdW and RPBE are single points on those structures. optB88-vdW is close kin to rev-vdW-DF2, so their agreement shows little. RPBE has no dispersion, so it binds large fragments too weakly, to the slab and to each other. A star marks what is adsorbed. Energies are electronic, with no zero-point energy unless they say so. PET-MAD ran with D3 dispersion. A covered cell keeps its whole layer, and no barrier to getting through that is counted. Against 15 barriers of small molecules on Ru, Rh, Ir and NiAl, derived from measurements (three are those of functionals that match molecular beams, one of them RPBE), the mean absolute error was 0.41 eV (46% of the mean size) in rev-vdW-DF2, 0.50 (55%) in r²SCAN+rVV10, 0.35 (39%) in optB88-vdW and 0.16 (18%) in RPBE. On average rev-vdW-DF2 put the 7 from the gas 0.56 eV (77%) too low, the 5 splittings on the surface 0.29 eV (31%) too low and the 3 recombinations 0.28 eV (22%) too high. In rev-vdW-DF2, 29 differences between them of over 0.2 eV (0.87 on average) were 58% off, and 86% had the right sign. So rev-vdW-DF2 missed our pass mark (0.2 eV and 25%, with differences under 50% off and 85% right in sign). RPBE met it. Trends between faces are barely tested. No measured case had a halogen, a precursor or a large ligand, or was on Mo or a silicide. That check is of clean faces. Among spectators only two values were checked, water's binding among O on Ru and CO's barrier to burning among O on Rh (with 0.44 of a layer, against the measured 0.5), and the mean absolute error was 0.18 eV (20% of the mean size) in rev-vdW-DF2, 0.33 (37%) in r²SCAN+rVV10, 0.18 (21%) in optB88-vdW and 0.27 (30%) in RPBE. These are too few for a pass."], "members": [{"member": "none", "note": "In DFT a rough band between a minimum of the reactants and one of the products showed no saddle above both, so the top is the highest minimum on it.", "rev-vdW-DF2": -0.32, "r²SCAN+rVV10": -0.44, "optB88-vdW": -0.34, "RPBE": 0.16}, {"member": "Cl*, 4 in the cell, or 4.0 a nm²", "note": "The saddle's mode hardly changes the reacting Cl–H distance, so it's mainly another motion, such as a turn, a slide or an approach to the slab. Its own record lists doubts.", "rev-vdW-DF2": -0.29, "r²SCAN+rVV10": -0.42, "optB88-vdW": -0.3, "RPBE": 0.34}, {"member": "I*, 6 in the cell, or 6.0 a nm²", "note": "Its own record lists doubts.", "rev-vdW-DF2": -0.26, "r²SCAN+rVV10": -0.37, "optB88-vdW": -0.27, "RPBE": 0.45}, {"member": "N*, 6 in the cell, or 6.0 a nm²", "note": "Its own record lists doubts. ", "r²SCAN+rVV10": -0.59, "optB88-vdW": -0.46, "RPBE": 0.07}, {"member": "Cl*, 7 in the cell, or 7.0 a nm²", "note": "Its own record lists doubts.", "rev-vdW-DF2": 0.17, "r²SCAN+rVV10": 0.13, "optB88-vdW": 0.16, "RPBE": 0.87}, {"member": "CO*, 8 in the cell, or 7.9 a nm²", "note": "Its own record lists doubts.", "rev-vdW-DF2": -0.08, "r²SCAN+rVV10": -0.29, "optB88-vdW": -0.13, "RPBE": 0.74}]}]}